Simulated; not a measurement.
{"formula": "Sc6RhAl5", "space_group": "Cmmm", "property": "orbital make-up of the electronic states", "method": {"name": "r²SCAN, with Löwdin's projections of the states", "program": "our DFT code", "known_error": "In our tests on 61 crystals, our DFT code and VASP agreed within 0.05 eV on a centre and 1 point on a share nine times in ten, but another choice of orbitals often changes a share by 10 to 60% of itself, and typically moves a centre by 0.1 eV, or by 0.3 for an early metal's d and 0.7 for a metal's p."}, "notes": ["Our DFT code projects the states on free atoms' orbitals, made orthogonal by Löwdin's method, and our own script averages over energy, so counts and shares are approximate.", "A shell's centre is the mean energy of the middle 80% of its filled states, over all its element's atoms, and its marks are the means around their 10% and 90% points. Its count includes its share of the bonds, so a formally empty shell has one too.", "Energies are from the Fermi level, and states are counted down to −12 eV, or −17 for Sc 3d and Al 3p. A shell may have gaps between its marks, so its centre is a mean and needn't be a level. Weight in a distant band can pull a mark far out, and the centre too.", "Densities of states are of both spins, and are converged to about 5%, except beside narrow peaks and in dips. Those at the Fermi level are averaged over about 0.1 eV, so beside a steep edge they take in its tail.", "The rest of the states lies in shells that aren't named, such as most elements' outer s, or in no orbital, as between the atoms. Most metals' empty p shells aren't projected on, so their neighbours' counts and shares take in part of that weight.", "The d shell of Sc is wide enough to take in part of the neighbours' states, so its weight in the filled states and at the Fermi level can be too high."], "structure": {"cell": {"a": 4.756, "b": 14.252, "c": 6.651}, "sites": [["Sc", "4k", 0, 0, 0.2452], ["Sc", "8n", 0, 0.3376, 0.2449], ["Rh", "2b", 0.5, 0, 0], ["Al", "2c", 0.5, 0, 0.5], ["Al", "4i", 0, 0.1676, 0], ["Al", "4j", 0, 0.1706, 0.5]], "relaxed_in": "r²SCAN", "starting_structure": "a calculated one from the Alexandria database"}, "values": {"filled_shells": {"Sc 3d": {"electrons_per_atom": 1.9, "centre_eV": -2.1, "lower_mark_eV": -4.8, "upper_mark_eV": -0.4}, "Rh 4d": {"electrons_per_atom": 8.3, "centre_eV": -2.93, "lower_mark_eV": -3.6, "upper_mark_eV": -1.9}, "Al 3p": {"electrons_per_atom": 2.4, "centre_eV": -2.76, "lower_mark_eV": -5.7, "upper_mark_eV": -1.0}}, "states_at_the_fermi_level_per_eV_per_atom": 0.35, "mean_states_per_eV_per_atom_in_ranges_from_the_fermi_level": {"−1.5 to 0 eV": 0.44, "−0.3 to 0 eV": 0.35, "0 to 0.3 eV": 0.49, "0 to 1.5 eV": 1.16}, "shares_at_the_fermi_level_percent": {"Sc 3d": 64, "Al 3p": 14, "Rh 4d": 10, "the rest": 12}, "states_at_the_fermi_level_per_eV_per_atom_of_its_element": {"Sc 3d": 0.44, "Rh 4d": 0.43, "Al 3p": 0.12}}, "ground_state": {"method": "r²SCAN", "program": "our DFT code", "energy_above_hull_meV_per_atom": 41, "magnetic_order": "none"}, "notes_on_the_results": {"notes": ["Within 1.5 eV of the Fermi level the density of states, per eV and atom and averaged over about 0.1 eV, is highest (1.51) at +1.30 eV. Within 1.5 eV of the Fermi level it is lowest (0.31) at −0.55 eV."]}, "run_times": {"this_property": ["Our DFT code, r²SCAN single point with density of states (12 atoms, 384 k-points, 2,250-point k-mesh for the density of states): 36 s on 16 vCPUs (AMD EPYC)."]}}